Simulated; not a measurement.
{"formula": "Sr2GdOsO6", "space_group": "C2/m", "property": "relaxed structure and formation energy", "method": {"name": "r²SCAN", "program": "dft", "known_error": "On oxides and halides in our tests, it missed measured formation enthalpies by 0.07 eV per atom and volumes by 1% on average. Its competing phases and elements may have used any of our builds. Put on one zero, their energies agreed within 0.13 meV per atom in nine of ten, but about one magnetic run in fifty ended in another state."}, "notes": ["A learned potential took the relaxation's first steps, and DFT finished it. No distortion of lower symmetry was looked for, except any that an order of spins or orbitals brings, so the crystal may be unstable against one.", "The values with spin–orbit coupling rest on a further run, with no atom moved and the spins started along c. All the others leave it out.", "The hull is built from a list of measured and predicted phases of these elements, in the same method. Most of those were relaxed by a learned potential and then loosely by DFT, which in a few left the potential's cell as it was.", "In our tests the cohesive energies of 22 transition metals missed by 0.4 eV per atom on average, and a compound carries its elements' errors in proportion.", "A label such as O1 counts that element's sites, in the structure's order.", "Through its 9 O, Sr shares faces with 1 Sr, 1 Gd and 2 Os, edges with 4 Sr, 3 Gd and 1 Os, and corners with 6 Sr and 1 Os. Through its 6 O, Gd shares faces with 2 Sr, edges with 6 Sr, and corners with 6 Os. Through its 6 O, Os shares faces with 4 Sr, edges with 2 Sr, and corners with 2 Sr and 6 Gd.", "Its gap is called direct or indirect in the zone of the magnetic cell, which is twice as large as the crystal's primitive cell and folds its bands.", "The magnetic orders were compared without spin–orbit coupling, which is strong on Os, and can change which is lowest.", "r²SCAN can choose the wrong magnetic order, or give one to a crystal that really has none."], "caution": "Some of these results are doubtful; see the notes after them.", "structure": {"cell": {"a": 10.016, "b": 5.822, "c": 5.892, "beta": 124.8}, "sites": [["Sr", "4i", 0.2461, 0, 0.7332], ["Gd", "2a", 0, 0, 0], ["Os", "2d", 0, 0.5, 0.5], ["O", "4i", 0.2699, 0, 0.1837], ["O", "8j", 0.0484, 0.264, 0.3183]], "relaxed_in": "r²SCAN", "before_relaxation": {"source": "a calculated one, made by putting other elements into a structure from the Materials Project or the Crystallography Open Database and relaxing it with the learned potential PET-OMat", "space_group": "C2/m", "cell": {"a": 10.103, "b": 5.871, "c": 5.946, "beta": 124.85}, "sites": [["Sr", "4i", 0.2463, 0, 0.7329], ["Gd", "2a", 0, 0, 0], ["Os", "2d", 0, 0.5, 0.5], ["O", "4i", 0.2692, 0, 0.1825], ["O", "8j", 0.0484, 0.2632, 0.3176]]}}, "values": {"formation_energy_eV_per_atom": -2.697, "energy_above_hull_meV_per_atom": 6, "cohesive_energy_eV_per_atom": 5.97, "band_gap_eV": 0.95, "gap_is_direct": false, "least_direct_gap_eV": 1.13, "density_g_per_cm3": 7.28, "volume_Å3_per_atom": 14.11, "magnetic_order": "antiferromagnetic", "kind_of_order_is_decided_in_this_method": true, "net_moment_μB_per_formula_unit": 0.0, "formation_energy_with_spin_orbit_eV_per_atom": -2.699, "band_gap_with_spin_orbit_eV": 0.85, "dimensions_of_bonding": 3, "is_polar": false, "nearest_neighbours_Å": {"Os–O": 1.97, "Gd–O": 2.25, "Sr–O": 2.53}, "neighbours": {"Sr": "9 O (5 at 2.53 to 2.63 and 4 at 2.97 to 3.18 Å) [3 more O at 3.32 to 3.38 Å]", "Gd": "6 O (4 at 2.25 and 2 at 2.27 Å) [GdO₆ octahedron, angles 86 to 94°]", "Os": "6 O at 1.97 Å [OsO₆ octahedron]", "O1": "1 Os at 1.97 Å, 1 Gd at 2.27 Å and 3 Sr (1 at 2.53 and 2 at 2.97 Å)", "O2": "1 Os at 1.97 Å, 1 Gd at 2.25 Å and 3 Sr (1 at 2.60, 1 at 2.63 and 1 at 3.18 Å)"}, "shortest_distances_of_other_pairs_Å": {"Sr–Os": 3.51, "Sr–Gd": 3.55}, "lowest_mixture_of_other_formulas": [{"formula": "Sr2OsO5", "space_group": "C2/m", "share_of_atoms": 0.4, "formation_energy_eV_per_atom": -2.281, "structure_is_from": "our own calculations"}, {"formula": "Sr3OsO6", "space_group": "P-1", "share_of_atoms": 0.333, "formation_energy_eV_per_atom": -2.449, "structure_is_by_analogy": true}, {"formula": "Gd2O3", "space_group": "Ia-3", "share_of_atoms": 0.25, "formation_energy_eV_per_atom": -3.722, "structure_is_from": "the Materials Project"}, {"formula": "Os", "share_of_atoms": 0.017}], "energy_above_that_mixture_meV_per_atom": -38}, "notes_on_the_results": {"notes": ["The formation energy is relative to fcc Sr (ferromagnetic in r²SCAN, unlike the real metal; the moments lower that metal by about 8 meV per Sr atom), ferromagnetic hcp Gd, hcp Os and O₂ molecules.", "The crystal lies 6 meV per atom above another structure of this formula, one built by analogy with a form of Sr₂YOsO₆, in space group P2_1/c. That structure has a formation energy of −2.704 eV per atom and 14.1 Å³ per atom, and is listed with 20 atoms in its primitive cell. On its own mesh of k-points, that structure's gap is 1.0 eV in r²SCAN (a full calculation may find another magnetic order, and a gap that differs by about 1 eV).", "Without a U, the gap in r²SCAN of a compound with moments on an open d shell can be several times too narrow."]}, "run_times": {"relaxation_and_ground_state": ["r²SCAN single point, 5 runs (spin-polarised): from 8 s (10 atoms, 4×4×4 k-mesh) to 49 s (10 atoms, 384 k-points) on 4 vCPUs (Intel Xeon), summing to 2.4 min.", "r²SCAN single point (20 atoms, 150 k-points, spin-polarised): 22 s on 16 vCPUs (AMD EPYC).", "r²SCAN relaxation (10 atoms, 5×5×5 k-mesh, spin-polarised, 5 steps): 15 s on 16 vCPUs (AMD EPYC).", "r²SCAN single point, 2 runs (10 atoms, 5×5×5 k-mesh, spin-polarised, light settings): 16 s each on 4 vCPUs (Intel Xeon).", "r²SCAN single point, 8 runs (spin-polarised, light settings): from 8 s (20 atoms, 64 k-points) to 32 s (40 atoms, 32 k-points) on 16 vCPUs (Intel Xeon), summing to 2.2 min.", "r²SCAN single point with band energies, 2 runs (20 atoms, spin-polarised): 9 s (48 k-points, bands at 13 k-points) and 33 s (150 k-points, bands at 243 k-points) on 16 vCPUs (AMD EPYC).", "r²SCAN single point with band energies (20 atoms, 150 k-points, bands at 29 k-points, spin-polarised): 4 s on one H100 GPU.", "r²SCAN+SOC single point with band energies (20 atoms, 48 k-points, bands at 13 k-points): 2.0 min on 16 vCPUs (AMD EPYC).", "Together these used 1.7 vCPU-hours and 4 s of an H100."]}}